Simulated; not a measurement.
{"formula": "ScInTe3", "space_group": "Cmc2_1", "property": "point defect", "of": {"defect": "Te on In's site"}, "method": {"name": "r²SCAN+rVV10 supercell at one k-point, searched from several starting structures in PBEsol, corrected for its size, and set against HSE06's band edges", "program": "VASP 6.6.1, with our DFT code for the band edges and the permittivity, and pydefect 0.10.1 for the correction", "known_error": "This sort of defect wasn't checked systematically, but donors' levels deeper than 0.1 eV were 0.4 eV from measured ones on average, and anion vacancies' 0.6 eV; formation energies were 0.5 eV off for Schottky and Frenkel pairs, nearly all in halides, and a like calculation of neutral oxygen vacancies was 0.8 eV off."}, "notes": ["Charges from +3 to −1 were calculated, in a supercell of 50 atoms whose images lie 11.1 Å apart. There, at one mean-value k-point, away from Γ, VASP relaxed 18 defect structures with PBEsol, and then, with r²SCAN+rVV10, the best at each charge that the defect held. A relaxation stops, often at its first step in the second functional, once it is predicted to gain under 4 meV more in the first or 8 meV in the second, and that gain is counted. One that runs out of steps may have up to 50 meV left. The size correction (after Kumagai and Oba) uses a static permittivity of 9.3 to 18.2 by axis.", "The remaining notes are on the crystal's structure and ground state.", "Without spin–orbit coupling, a narrow gap in r²SCAN+rVV10 of a compound of Sb, Te, Hg or Tl can be too wide as well as too narrow.", "With spin–orbit coupling a gap in r²SCAN+rVV10 is usually too narrow, so it needn't be nearer the real one than the gap without."], "caution": "Some of these results are doubtful; see the notes after them.", "values": {"host_band_gap_eV": 1.16, "stable_charges": [1, 0, -1], "transition_levels": [{"charges": "+1/0", "above_valence_band_eV": 0.42, "below_conduction_band_eV": 0.74}, {"charges": "0/-1", "above_valence_band_eV": 0.59, "below_conduction_band_eV": 0.57}], "formation_energy_with_fermi_level_at_valence_band_top_eV": {"+1": 0.74, "0": 1.16, "-1": 1.75}, "formation_energy_with_fermi_level_in_mid_gap_eV": 1.16, "growth_for_these_energies": {"favours_the_defect": "most", "chemical_potentials_from_elements_at_0_K_eV": {"Te": -0.01, "In": -1.03}, "in_equilibrium_with": ["the phases into which the crystal would decompose, in its place", "solid In₂Te₃ from our own calculations", "solid In₂Te₅ from the Materials Project"]}, "opposite_growth": {"chemical_potentials_from_elements_at_0_K_eV": {"Te": -0.28, "In": -0.64}, "in_equilibrium_with": ["the phases into which the crystal would decompose, in its place", "solid In₂Te₃ from our own calculations", "solid In₇Te₁₀ from the Materials Project"], "adds_to_formation_energy_eV": 0.65}, "unpaired_electrons": {"+1": 0, "0": 1, "-1": 0}, "capture_of_a_carrier": {"charge_before": -1, "captures": "hole", "zero_phonon_line_eV": 0.59, "relaxation_energy_eV": 0.35, "mean_phonon_energy_meV": 12, "huang_rhys_factor": 28.6, "classical_barrier_to_nonradiative_capture_eV": 0.04, "emission_peak_if_radiative_eV": null, "emission_width_at_300_K_eV": null}}, "structure": {"cell": {"a": 4.281, "b": 21.829, "c": 7.065}, "sites": [["Sc", "4a", 0, 0.1675, 0], ["In", "4a", 0, 0.3809, 0.0804], ["Te", "4a", 0, 0.0582, 0.7542], ["Te", "4a", 0, 0.2683, 0.2816], ["Te", "4a", 0, 0.3964, 0.695]], "relaxed_in": "r²SCAN+rVV10", "starting_structure": "a calculated one from the Alexandria database"}, "ground_state": {"method": "r²SCAN+rVV10", "program": "our DFT code", "energy_above_hull_meV_per_atom": 18, "magnetic_order": "none"}, "notes_on_the_results": {"notes": ["Aligned by the mean electrostatic potential, HSE06's valence-band top lies 0.19 eV below r²SCAN+rVV10's, and its conduction-band bottom 0.23 eV above r²SCAN+rVV10's, whose gap is 0.74 eV with the supercell's settings. These values leave out spin–orbit coupling, which narrows the ground state's gap by 0.27 eV. Unless it is said below, a deep level stays put while those edges move, so its depth changes by that edge's shift.", "At a charge of +1, it has 4 Te at 2.82 to 3.20 Å, where In had 4 Te at 2.74 to 2.84 Å, and lies 0.6 Å off the site. At a charge of 0, with one unpaired electron and 79% of the atoms' spin on two Te, it has 4 Te at 2.80 to 3.29 Å, where In had 4 Te at 2.74 to 2.84 Å, and lies 0.8 Å off the site. At a charge of −1, it has 3 Te at 2.79 to 3.17 Å, where In had 4 Te at 2.74 to 2.84 Å (of which 1 Te is now 3.79 Å away), and lies 1.0 Å off the site.", "These energies put the crystal 18 meV per atom above its competing phases of other formulas, which is within the functional's error, so it is taken as level with them, which narrows the chemical potentials' range or fixes them.", "At a charge of −1 the defect can capture a hole from the valence-band top, which frees 0.59 eV. The atoms then move, by 5.6 amu^½ Å in mass-weighted distance, and give 0.35 eV to phonons, so the emission peaks at 0.25 eV. Of that relaxation, 0.05 eV is the correction for the cell's size, mostly for the ions' polarisation beyond it. The motion and its forces are only those within the cell. By the forces that set off that motion, the phonons' mean energy is 12 meV, and so the Huang–Rhys factor is 29. That makes the band 0.15 eV wide at half its height in the cold, and 0.32 eV at 300 K. The two states' parabolas cross 0.04 eV up, which is the classical barrier to capture without light. Any error in HSE06's gap passes into these energies. Stiff modes rule the phonons' mean energy, so the Huang–Rhys factor is a lower bound. By these energies so much of what the capture frees goes to phonons that it would hardly give light, so its peak and width are only for information. In our tests in GaN, this method's emission peaks were 0.15 to 0.9 eV too low.", "The charge 0 is stable by only 0.09 eV, which is within this method's error, so it may not be stable at all. Only the nearest neighbours are listed, so longer bonds may be left out."]}, "run_times": {"this_property": ["Our DFT code, r²SCAN single point, 2 runs (10 atoms): 9 s (36 k-points) and 17 s (120 k-points) on 4 vCPUs (AMD EPYC 9R45).", "Our DFT code, r²SCAN single point with band energies (10 atoms, 60 k-points, bands at 103 k-points): 14 s on 16 vCPUs (AMD EPYC).", "Our DFT code, r²SCAN single point with band energies, 2 runs (10 atoms): 17 s (60 k-points, bands at 16 k-points) and 19 s (80 k-points, bands at 4 k-points) on 4 vCPUs.", "Our DFT code, HSE06 single point (10 atoms, 80 k-points): 1.8 min on 32 vCPUs (AMD EPYC).", "Our DFT code, r²SCAN DFPT Γ-point phonons, permittivity and Born charges with their ground state (10 atoms, 60 k-points, 240-point k-mesh for the density and further k-points of its own for the field's response): 16 min on 4 vCPUs (Intel Xeon Platinum 8488C).", "pydefect, finite-size charge corrections, 24 runs: 2 to 4 s each on 4 vCPUs, summing to 55 s.", "Its runs, timed or not, include those on the perfect crystal, and any on an element, but not those behind its hull of competing phases."]}}